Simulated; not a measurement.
{"formula": "TiP2", "space_group": "Pnma", "property": "phonon spectrum", "method": {"name": "harmonic phonons by finite displacements in r²SCAN", "program": "The DFT code for the forces and phonopy 4.13 for the interpolation, with our own scripts for the force constants and sums", "known_error": "In our tests on crystals that r²SCAN makes metals without moments, the entropy at 298 K was typically 2% from the measured one and at worst 13% too low (13 crystals), the highest optical frequency at Γ, without any longitudinal shift, typically 4% and at worst 14% (14), and the zone's boundary wasn't tested."}, "notes": ["The force constants are from frozen waves at 10 distinct wavevectors, on a superlattice that is at least 12 Å across.", "The electrons are smeared by 0.15 eV, which weakens any anomaly that comes from the Fermi surface.", "The sums over the modes are given whether or not the crystal survives to each temperature, and leave out anharmonicity, thermal expansion and the electrons' part.", "The k-points can move a metal's low modes far: in our tests a denser mesh raised one by half in one metal, and made a large imaginary one real in another.", "An instability that the Fermi surface causes between the calculated wavevectors could be missed, as could a weak one to a uniform strain.", "The Debye temperature is that of a Debye spectrum with the same mean frequency, and can lie far from the usual one, which rests on the sound waves.", "The dispersion's lines are in the reciprocal axes of the conventional cell, and run from Γ up to the wave that doubles the primitive cell. A point with * is interpolated, which is least sure for the lowest branches, and can make a real mode imaginary.", "Wavevectors q are in the reciprocal axes of the conventional cell."], "values": {"has_imaginary_modes": false, "highest_frequency_cm-1": 425, "optical_frequencies_at_gamma_cm-1": [123, 144, 165, 170, 203, 212, 220, 231, 233, 237, 247, 253, 260, 267, 276, 282, 286, 295, 296, 303, 312, 325, 327, 328, 330, 335, 341, 351, 363, 364, 393, 414, 425], "frequencies_at_zone_boundary_cm-1": {"q = (0, 0, 1/2)": [74, 74, 97, 97, 164, 164, 181, 181, 207, 207, 221, 221, 242, 242, 252, 252, 268, 268, 277, 277, 294, 294, 311, 311, 319, 319, 334, 334, 335, 335, 359, 359, 390, 390, 414, 414], "q = (1/2, 0, 0)": [121, 121, 123, 123, 164, 164, 184, 184, 197, 197, 216, 216, 221, 221, 272, 272, 280, 280, 304, 304, 304, 304, 323, 323, 329, 329, 343, 343, 345, 345, 347, 347, 364, 364, 417, 417], "q = (1/2, 0, 1/2)": [135, 135, 148, 148, 152, 152, 159, 159, 211, 211, 225, 225, 243, 243, 255, 255, 266, 266, 301, 301, 306, 306, 309, 309, 331, 331, 332, 332, 343, 343, 354, 354, 386, 386, 412, 412], "q = (0, 1/2, 0)": [201, 201, 213, 213, 226, 226, 229, 229, 240, 240, 251, 251, 254, 254, 270, 270, 273, 273, 290, 290, 311, 311, 319, 319, 325, 325, 341, 341, 367, 367, 372, 372, 381, 381, 384, 384], "q = (0, 1/2, 1/2)": [203, 203, 204, 204, 218, 218, 226, 226, 241, 241, 255, 255, 256, 256, 278, 278, 289, 289, 290, 290, 308, 308, 311, 311, 326, 326, 334, 334, 360, 360, 367, 367, 384, 384, 387, 387], "q = (1/2, 1/2, 1/2)": [212, 212, 212, 212, 224, 224, 224, 224, 259, 259, 259, 259, 272, 272, 272, 272, 291, 291, 291, 291, 307, 307, 307, 307, 325, 325, 325, 325, 360, 360, 360, 360, 385, 385, 385, 385], "q = (1/2, 1/2, 0)": [216, 216, 216, 216, 225, 225, 225, 225, 249, 249, 249, 249, 267, 267, 267, 267, 295, 295, 295, 295, 307, 307, 307, 307, 328, 328, 328, 328, 364, 364, 364, 364, 384, 384, 384, 384]}, "dispersion_cm-1": {"(ζ, 0, 0)": {"ζ = 0": [0, 0, 0, 123, 144, 165, 170, 203, 212, 220, 231, 233, 237, 247, 253, 260, 267, 276, 282, 286, 295, 296, 303, 312, 325, 327, 328, 330, 335, 341, 351, 363, 364, 393, 414, 425], "ζ = 1/4*": [65, 68, 108, 139, 146, 155, 175, 184, 198, 218, 227, 228, 234, 248, 249, 269, 270, 282, 285, 297, 298, 306, 316, 318, 325, 328, 330, 339, 339, 339, 350, 358, 360, 386, 413, 423], "ζ = 1/2": [121, 121, 123, 123, 164, 164, 184, 184, 197, 197, 216, 216, 221, 221, 272, 272, 280, 280, 304, 304, 304, 304, 323, 323, 329, 329, 343, 343, 345, 345, 347, 347, 364, 364, 417, 417]}, "(0, ζ, 0)": {"ζ = 0": [0, 0, 0, 123, 144, 165, 170, 203, 212, 220, 231, 233, 237, 247, 253, 260, 267, 276, 282, 286, 295, 296, 303, 312, 325, 327, 328, 330, 335, 341, 351, 363, 364, 393, 414, 425], "ζ = 1/4*": [112, 120, 187, 189, 197, 204, 216, 218, 223, 227, 227, 240, 251, 261, 270, 274, 275, 276, 291, 293, 306, 307, 307, 309, 319, 321, 331, 334, 347, 348, 363, 366, 372, 377, 399, 405], "ζ = 1/2": [201, 201, 213, 213, 226, 226, 229, 229, 240, 240, 251, 251, 254, 254, 270, 270, 273, 273, 290, 290, 311, 311, 319, 319, 325, 325, 341, 341, 367, 367, 372, 372, 381, 381, 384, 384]}, "(0, 0, ζ)": {"ζ = 0": [0, 0, 0, 123, 144, 165, 170, 203, 212, 220, 231, 233, 237, 247, 253, 260, 267, 276, 282, 286, 295, 296, 303, 312, 325, 327, 328, 330, 335, 341, 351, 363, 364, 393, 414, 425], "ζ = 1/4*": [38, 50, 85, 104, 140, 160, 184, 196, 220, 223, 226, 231, 231, 243, 248, 251, 264, 267, 286, 289, 291, 295, 299, 314, 322, 323, 330, 335, 337, 338, 353, 362, 370, 402, 407, 423], "ζ = 1/2": [74, 74, 97, 97, 164, 164, 181, 181, 207, 207, 221, 221, 242, 242, 252, 252, 268, 268, 277, 277, 294, 294, 311, 311, 319, 319, 334, 334, 335, 335, 359, 359, 390, 390, 414, 414]}}, "density_of_states": {"bin_width_cm-1": 25, "percent_of_modes": [0, 0, 0, 1, 1, 2, 4, 6, 9, 10, 11, 12, 14, 11, 9, 7, 3, 0]}, "mean_frequency_cm-1": 280, "mean_frequency_by_element_cm-1": {"Ti": 270, "P": 285}, "debye_temperature_of_the_mean_frequency_K": 537, "widest_gap_cm-1": 0, "zero_point_energy_meV_per_atom": 52.1, "vibrational_free_energy_meV_per_atom": {"50 K": 52, "100 K": 51, "200 K": 43, "298 K": 26, "600 K": -65, "1000 K": -244}, "vibrational_entropy_J_per_K_mol_atoms": {"50 K": 0.4, "100 K": 3.3, "200 K": 12.5, "298 K": 20.4, "600 K": 36.4, "1000 K": 48.8}, "isochoric_heat_capacity_J_per_K_mol_atoms": {"50 K": 1.4, "100 K": 8.2, "200 K": 17.9, "298 K": 21.3, "600 K": 24.0, "1000 K": 24.6}, "isochoric_specific_heat_at_298_K_J_per_g_K": 0.583, "mean_on_site_force_constant_N_per_m": {"Ti": 222, "P": 157}, "rms_displacement_along_one_axis_at_298_K_Å": {"Ti": 0.058, "P": 0.066}, "rms_displacement_along_one_axis_at_0_K_Å": {"Ti": 0.038, "P": 0.046}, "rms_displacement_by_axis_at_298_K_Å": {"Ti": {"a": 0.059, "b": 0.06, "c": 0.056}, "P": {"a": 0.067, "b": 0.067, "c": 0.064}}}, "structure": {"cell": {"a": 6.158, "b": 3.351, "c": 8.268}, "sites": [["Ti", "4c", 0.2329, 0.25, 0.166], ["P", "4c", 0.0884, 0.25, 0.8624], ["P", "4c", 0.1208, 0.25, 0.46]], "relaxed_in": "r²SCAN", "starting_structure": "a calculated one from the Materials Project"}, "ground_state": {"method": "r²SCAN", "program": "dft", "energy_above_hull_meV_per_atom": 0, "magnetic_order": "none"}, "notes_on_the_results": {"notes": ["The zone's boundary is listed only where a wave doubles the cell. The softest mode there has 56% of its kinetic energy on P and 44% on Ti, and moves the atoms mostly along b.", "The spectrum has no gap wider than 6 cm⁻¹."]}, "run_times": {"this_property": ["r²SCAN single point (12 atoms, 512 k-points): 27 s on 4 vCPUs (AMD EPYC).", "r²SCAN single point, 68 runs: from 22 s (12 atoms, 512 k-points) to 1.9 min (48 atoms, 128 k-points) on 16 vCPUs, summing to 59 min.", "phonopy, phonon spectrum and thermal properties from given force constants (12 atoms): 2 s on 4 vCPUs (AMD EPYC).", "phonopy, phonon density of states from given force constants (12 atoms): 2 s on 4 vCPUs (AMD EPYC).", "phonopy, phonon dispersion from given force constants (12 atoms): 1 s on 4 vCPUs (AMD EPYC).", "Together these used 16 vCPU-hours."]}}